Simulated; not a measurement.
{"defect": "a vacancy of O", "passivant": "N", "place": "0.7 Å into the amorphous Al₂O₃ from interface 2, β-Ga₂O₃(-201) over amorphous Al₂O₃", "stack": "amorphous Al₂O₃ on β-Ga₂O₃(-201)", "series": ["the passivants of one O vacancy (at O254, a vacancy of O) in a stack of amorphous Al₂O₃ on β-Ga₂O₃(-201), by the passivant"], "model": "The clean cell has 270 atoms and is 10.6 × 10.6 Å in the plane. It repeats 14 Å of β-Ga₂O₃ and 11 Å of amorphous Al₂O₃, with no vacuum. The periodic stack has 14 Å of β-Ga₂O₃(-201), at its own lattice, and 11 Å of amorphous Al₂O₃, with two abrupt interfaces and no hydrogen. The glass was melted and quenched between the crystal's faces, with springs to keep the crystal whole, on the learned potential NEP89, and then annealed on the learned potential PET-MAD, while a restraint kept the layers from polarising along the normal. This one was chosen from 8 that r²SCAN relaxed, by their energies, gaps, built-in fields and odd coordinations. r²SCAN aged it by keeping whichever of 350 local disturbances lowered it, and relaxed its atoms and its period. It keeps a mean in-plane tension of 4 GPa, the interfaces' own included. It is one model of many possible local structures. The Al₂O₃ has partly ordered, following the crystal, with its O in five planes, so it is no true glass, though its band edges are taken as the glass's.", "method": "Plane-wave PAW DFT in our DFT code, with waves that fade out about a cutoff of 510 eV and end at 561, the one k-point (¼, ¼, ¼) and 0.01 eV of Gaussian smearing. The meta-GGA r²SCAN and the screened hybrid HSE06 each relaxed all the atoms, at a fixed lattice. The learned potential PET-MAD, which knows no charge, relaxed 50 starts of the bare defect and 48 with the passivant, and proposed their forms. Rough neutral single points, and then the relaxed states' orbitals, suggested which charges could be stable with the Fermi level between about 0.0 and 5.8 eV on HSE06's scale below. No charge past ±4 was tried, nor past ±2 in a cell that differs from the clean one only by an O atom or an added H. This case is an exception, as its search went on to +5. r²SCAN relaxed the likeliest forms, and any that were built by rule, with the charge +2, +1, 0, −1 or −2 when bare and +5, +4, +3, +2, +1, 0 or −1 with the passivant. In each charge that the bare defect or the passivated one held, it also relaxed any new form among the lowest two that another learned potential found from those forms and 32 or more distortions. For the bare and the passivated defect that search had two rounds, whose starts and forms are counted together, repeats included. The second had more and other distortions, and handed up to twice as many forms to r²SCAN. In the end, in the model of the images, one Gaussian and its dipole were replaced, unless that gave a lower energy, by three Gaussian charges of either sign, at the defect's centre and 4 Å above and below it, which add up to its own and are fitted to the far atoms' potential. The forms were then ranked again. HSE06 relaxed the lowest of them, and further starts. Each charge's lowest state was then solved again with a free spin and a search for lower electronic states. A charge counts only if it stays at the defect, and its periodic images are removed by this study's own solution of Komsa and Pasquarello's model for layered dielectrics. The single points are only of the charges that HSE06 holds. So small a cell can't show a shallow level. A layer's band edges are calculated apart, in the same functional on a k-mesh, and lined up by the potential at its inner atoms. They are the bulk material's, and lack a thin layer's confinement, though a monolayer's are those of the lone sheet. A crystal's have r²SCAN's shift from spin–orbit coupling, which nothing else has, and a glass's lie in the tails of its bands. No energy has vibrations or temperature.", "known_errors": "Against 10 measured activation energies of H₂'s reaction with dangling bonds and of the H's loss, with zero-point terms, HSE06 was 0.35 eV off on average (16% of their size). That missed our marks, but beat predicting no change between like cases. The others' mean misses were: HISS 0.36 eV (17%), r²SCAN 0.39 eV (18%). At the Si and Ge of a channel, its barriers counted from H₂ in the gas were on average 0.33 eV too low (21%), and its energies to free an H atom 0.48 eV too high (18%). Some of the measured barriers count from H₂ dissolved in the oxide, which could move that first error by 0.1 eV (6%) either way. Those are all in Si, SiGe, SiC or SiO₂, and no other material's, passivant's or step's energy was checked. r²SCAN's anharmonic X–H stretches were on average 2.6% from 12 measured ones, some of them on free surfaces. That failed our check, as it did no better between like cases than predicting no change. Against 10 measured levels of dangling bonds at Si and SiC under SiO₂, HSE06 was 0.58 eV off on average (28% of the gap). That failed our check, as it did no better between like cases than predicting no change. On Si its +1/0 levels were on average 0.31 eV too low (28%), and its 0/−1 levels 0.13 eV too high (12%). On SiC those of a C adatom over a second-layer C, which may not be the measured centre, were 2.01 eV too high (62%). Against 46 measured levels of main-group defects in bulk crystals, placed in the middle of such stacks' channels, HSE06 gave a value for 43, and was 0.13 eV off on average (7% of the gap). That missed our marks, but beat predicting no change between like cases. Against 24 measured levels of transition metals placed likewise, HSE06 was 0.18 eV off on average (13% of the gap). That passed our check. Against 9 measured levels in insulators, which are less surely assigned, HSE06 gave a value for 7, and was 0.54 eV off on average (8% of the insulator's calculated gap), mostly too low. That missed our marks, but beat predicting no change between like cases. Against 36 measured valence offsets at insulators, HSE06 was 0.73 eV off on average (36% of their size), mostly too low. That missed our marks, but beat predicting no change between like cases. HSE06's isotropic hyperfine couplings were a median of 22% from 9 measured ones. That missed our marks, but beat predicting no change between like cases. This stack's HSE06 barrier for holes from β-Ga₂O₃ into amorphous Al₂O₃, as a mean over its interfaces, is 0.77 eV (14% of the latter layer's calculated gap) under the median of 3 laboratories' measurements, which span 0.8 eV. A 4×4 k-mesh moved r²SCAN's formation energies of seven defects by up to 0.03 eV (about 1%) in a stack on Si that is 12 Å wide, and a Si vacancy's by 0.18 eV (about 5%) in one of 11 Å. The search for forms had one round unless the method says two, and it can miss a lower one, above all in a glass. After one round, a harder search put some charge over 0.1 eV lower in r²SCAN in 18 of 70 random defects, by 0.55 eV on average (19% of those formation energies) and up to 1.3. After two, a third round did so in 8 of 50 others, by 0.47 eV on average (23% of those formation energies) and up to 1.0. A state with fewer than two unpaired electrons had our DFT code's light search for lower electronic states, and its standard one lowered none of 180 such states. In 139 defects, VASP's r²SCAN levels on the same structures differed by 0.02 eV on average (0.8% of the first layer's HSE06 gap). In 73 cases drawn at random, a wider search from another seed found a passivated form over 0.1 eV lower in r²SCAN for 21, by up to 3.44 eV (74% of its binding energy). In 69 cases, VASP's r²SCAN binding energy on the same structures differed by 0.03 eV on average (0.5%).", "notes": ["In HSE06's charge +3 the passivated vacancy has moved or spread, by the test that the bare one has. Such a charge's energies and levels include that rearrangement.", "In HSE06 the valence band of amorphous Al₂O₃ reaches into the gap of β-Ga₂O₃, to 0.71 eV, so a level or a Fermi level under that lies in that band.", "Bare: No vacancy was annealed. An ionic glass can close up around an ionised one, so charge +2 may reach lower forms, which would raise its levels. In two bulk cells of amorphous IGZO, anneals gained 0.5 to 0.9 eV, though much of that may have been the glass's own ageing.", "Bare: The defect may have further levels in its own layer's wider gap, since a charge whose orbital lies in the bands of β-Ga₂O₃ can't be kept on it here.", "With the passivant: In HSE06 these atoms have left their sites in the clean stack, by up to 3.0 Å: in charge +5, N271 and Al187; in charge +4, N271, Al187 and O267; in charge +3, N271 and O267. The energies and levels of such a charge include that rearrangement.", "With the passivant: In charge +5 and +2 the atoms ended in different forms in HSE06 and r²SCAN, so part of their difference is one of structure.", "With the passivant: In HSE06 the far atoms' potential fits the model of charge +5 poorly, so its correction is less sure.", "With the passivant: The defect may have further levels in its own layer's wider gap, since a charge whose orbital lies in the bands of β-Ga₂O₃ can't be kept on it here.", "With the passivant: A level within about 1 eV of an edge of amorphous Al₂O₃ may be that of a carrier which the glass traps by itself, beside the defect."], "conventions": "Edges, levels and orbitals count from each functional's own valence edge of β-Ga₂O₃, where that layer comes nearest to the bare defect. A built-in field makes that edge vary with depth, which moves any energy that changes the charge. A binding energy is what it takes to remove the passivant, and a reaction energy is negative where passivation gives energy off. An energy at an edge or at mid-gap has the Fermi level there in β-Ga₂O₃, and each defect in its lowest held charge. Atoms keep their numbers in the clean stack, added ones follow those, and z runs across the layers. Each near atom is at its periodic image nearest the defect, so a bond may cross the cell's edge. An IAO charge is an atom's charge in our DFT code's intrinsic atomic orbitals.", "band_edges_eV": {"HSE06": {"β-Ga₂O₃": {"valence": 0.0, "conduction": 4.19}, "amorphous Al₂O₃": {"valence": 0.71, "conduction": 6.15}}, "HISS": {"β-Ga₂O₃": {"valence": 0.0, "conduction": 5.35}, "amorphous Al₂O₃": {"valence": 0.76, "conduction": 7.26}}, "TASK": {"β-Ga₂O₃": {"valence": 0.0, "conduction": 4.22}, "amorphous Al₂O₃": {"valence": 0.73, "conduction": 6.84}}, "r²SCAN": {"β-Ga₂O₃": {"valence": 0.0, "conduction": 3.02}, "amorphous Al₂O₃": {"valence": 0.67, "conduction": 5.05}}, "G₀W₀ from HSE06, in the bulk crystal, on HSE06's scale, with no like correction to the defect's levels": {"known_error": "G₀W₀'s edges aren't shown to be better than the hybrids'. It has no vertex terms or vibrations, its gap of Si is 1.41 eV, or 26% over the 1.12 measured at room temperature, and a start from r²SCAN made seven crystals' gaps 6 to 15% narrower.", "β-Ga₂O₃": {"valence": -1.09, "conduction": 4.38}}}, "binding_energy_eV": {"against a free N atom": {"with both in charge +2": {"HSE06": 1.18, "HISS": 1.1, "r²SCAN": 1.17}, "with both in charge +1": {"HSE06": 3.44, "HISS": 3.42, "r²SCAN": 3.35}, "with both in charge 0": {"HSE06": 5.13, "HISS": 5.19, "r²SCAN": 5.36}, "at the valence edge": {"HSE06": 6.03, "HISS": 7.9, "r²SCAN": 2.97}, "at mid-gap": {"HSE06": 1.79, "HISS": 1.41, "r²SCAN": 2.65}, "at the conduction edge": {"HSE06": 7.01, "HISS": 7.59, "r²SCAN": 6.8}}}, "reaction_energy_at_mid-gap_eV": {"exchanging atoms with N₂ molecules": {"HSE06": 3.12, "HISS": 3.27, "r²SCAN": 2.14}, "from NH₃, giving off 3/2 H₂": {"HSE06": 4.23, "HISS": 4.5, "r²SCAN": 3.13}}, "effect on the gap of β-Ga₂O₃": {"bare, it has a deep level in the gap; with the passivant, it has a deep level in the gap, though the search didn't reach charge +7, which may be lower": ["HSE06", "HISS", "TASK", "r²SCAN"]}, "lowest_held_charges_as_the_Fermi_level_rises_through_that_gap": {"bare": {"HSE06": ["+2", "0"], "HISS": ["+2", "0"], "TASK": ["+2", "0"], "r²SCAN": ["+2", "0"]}, "passivated": {"HSE06": ["+5", "+3", "+1", "0", "−1"], "HISS": ["+5", "+4", "+3", "+1", "0", "−1"], "TASK": ["+5", "+3", "0", "−1"], "r²SCAN": ["+5", "+3", "+2", "+1", "0", "−1"]}}, "charge_transition_levels_eV": {"bare": {"+2/+1, which are never the lowest together in HSE06": {"HSE06": 3.86, "HISS": 4.68, "TASK": 3.3, "r²SCAN": 2.92}, "+2/0": {"HSE06": 3.77, "HISS": 4.57, "TASK": 3.2, "r²SCAN": 2.87}, "+1/0, which are never the lowest together in HSE06": {"HSE06": 3.67, "HISS": 4.46, "TASK": 3.09, "r²SCAN": 2.82}}, "passivated": {"+5/+3": {"HSE06": 1.54, "HISS": 2.22, "TASK": 0.57, "r²SCAN": 0.55}, "+4/+3, which are never the lowest together in HSE06": {"HSE06": 1.44, "HISS": 2.29, "TASK": 0.24, "r²SCAN": 0.37}, "+3/+2, which are never the lowest together in HSE06": {"HSE06": 1.77, "HISS": 2.37, "TASK": 0.94, "r²SCAN": 0.7}, "+3/+1": {"HSE06": 1.69, "HISS": 2.37, "TASK": 0.85}, "+2/+1, which are never the lowest together in HSE06": {"HSE06": 1.6, "HISS": 2.36, "TASK": 0.76, "r²SCAN": 0.74}, "+1/0": {"HSE06": 1.99, "HISS": 2.68, "TASK": 0.46, "r²SCAN": 0.8}, "0/−1": {"HSE06": 2.31, "HISS": 2.95, "TASK": 1.71, "r²SCAN": 1.58}}}, "agreement_of_the_functionals": {"spread_of_the_binding_energy_at_mid-gap": "1.24 eV, or 69% of HSE06's binding energy", "all_give_the_reaction_with_the_elements_one_sign": true}, "bare_at_mid-gap_in_HSE06": [{"charge": "+2", "net_spin_moment_mu_B": 0, "atoms": [{"atom": "Al185", "bonds_angstrom": {"O229": 1.741, "O127": 1.775, "O135": 1.804, "O208": 1.806}, "bond_angles_degrees": [89.4, 92.7, 103.9, 115.3, 123.3, 130.8], "iao_charge": 1.36, "iao_charge_in_the_clean_stack": 1.32}, {"atom": "Ga3", "bonds_angstrom": {"O149": 1.799, "O135": 1.865, "O146": 1.922, "O216": 2.034, "O267": 2.276}, "iao_charge": 1.13, "iao_charge_in_the_clean_stack": 1.12}, {"atom": "Ga1", "bonds_angstrom": {"O147": 1.824, "O139": 1.847, "O146": 1.934, "O204": 2.13, "O252": 2.237}, "iao_charge": 1.14, "iao_charge_in_the_clean_stack": 1.13}, {"atom": "Al178", "bonds_angstrom": {"O237": 1.764, "O213": 1.813, "O207": 1.814, "O216": 1.892, "O204": 1.962}, "iao_charge": 1.28, "iao_charge_in_the_clean_stack": 1.26}, {"atom": "Ga8", "bonds_angstrom": {"O91": 1.86, "O116": 1.9, "O122": 1.934, "O113": 1.975, "O138": 2.066}, "iao_charge": 1.12, "iao_charge_in_the_clean_stack": 1.11}, {"atom": "O135", "bonds_angstrom": {"Al185": 1.804, "Ga3": 1.865, "Ga7": 2.04}, "bond_angles_degrees": [91.7, 130.1, 130.5], "iao_charge": -0.8, "iao_charge_in_the_clean_stack": -0.77}], "distances_across_the_defect_angstrom": {"Ga3–Ga1": 3.19, "Ga3–Al178": 3.21, "Al185–Ga3": 3.33, "Ga1–Al178": 3.44, "Al185–Ga1": 3.68, "Al185–Al178": 4.47}, "broken_bonds_angstrom": {"Ga8–O135": 2.83}, "largest_move_of_a_host_atom_angstrom": {"within 5 Å": 0.59, "beyond": 0.12}, "included_correction_for_periodic_images_eV": 0.33}], "passivated_in_HSE06": [{"charge": "+5", "net_spin_moment_mu_B": 0, "atoms": [{"atom": "N271", "bonds_angstrom": {"O267": 1.18, "O229": 1.31, "Al192": 2.177}, "bond_angles_degrees": [116.8, 117.0, 126.0], "iao_charge": 0.4}, {"atom": "Ga2", "bonds_angstrom": {"O214": 1.876, "O141": 1.896, "O149": 1.939, "O199": 2.008, "O138": 2.054}, "iao_charge": 1.16, "iao_charge_in_the_clean_stack": 1.13}, {"atom": "O267", "bonds_angstrom": {"N271": 1.18}, "iao_charge": -0.18, "iao_charge_in_the_clean_stack": -0.85}, {"atom": "Ga3", "bonds_angstrom": {"O149": 1.809, "O135": 1.813, "O146": 1.852, "O110": 2.1}, "bond_angles_degrees": [84.5, 85.9, 111.9, 120.4, 120.9, 123.4], "iao_charge": 1.17, "iao_charge_in_the_clean_stack": 1.12}, {"atom": "O216", "bonds_angstrom": {"Al157": 1.764, "Al188": 1.829, "Al178": 1.84}, "bond_angles_degrees": [104.2, 111.1, 132.0], "iao_charge": -0.89, "iao_charge_in_the_clean_stack": -0.84}, {"atom": "Ga4", "bonds_angstrom": {"O134": 1.823, "O141": 1.859, "O142": 1.882, "O235": 1.979}, "bond_angles_degrees": [88.0, 101.3, 102.8, 106.9, 109.9, 143.9], "iao_charge": 1.19, "iao_charge_in_the_clean_stack": 1.16}, {"atom": "O199", "bonds_angstrom": {"Al156": 1.781, "Al158": 1.921, "Ga2": 2.008}, "bond_angles_degrees": [93.5, 110.8, 140.9], "iao_charge": -0.84, "iao_charge_in_the_clean_stack": -0.82}, {"atom": "Ga6", "bonds_angstrom": {"O95": 1.835, "O118": 1.886, "O117": 1.896, "O128": 1.927}, "bond_angles_degrees": [87.6, 91.6, 101.1, 108.0, 115.0, 152.8], "iao_charge": 1.15, "iao_charge_in_the_clean_stack": 1.11}], "new_bonds_angstrom": {"Ga3–O110": 2.1, "O124–Al192": 1.91, "O139–Al185": 1.78, "Al164–O262": 1.87, "Al175–O211": 2.03, "Al187–O212": 2.11, "Al187–O230": 1.85, "Al192–N271": 2.18, "O229–N271": 1.31, "O267–N271": 1.18}, "broken_bonds_angstrom": {"Ga2–O267": 2.67, "Ga3–O216": 2.95, "Ga4–O199": 2.64, "Ga6–O139": 3.03, "Ga12–O128": 2.43, "Ga15–O124": 2.45, "O135–Al185": 2.73, "Al162–O230": 2.7, "Al187–O267": 3.2, "Al191–O263": 2.3, "Al192–O229": 3.01, "Al192–O267": 3.03, "Al196–O262": 3.21}, "largest_move_of_a_host_atom_angstrom": {"within 5 Å": 1.59, "beyond": 0.96}, "localised_orbitals": [{"eV": 3.02, "spin": "both", "filling": 0.0, "share_on_the_near_atoms": 0.94, "largest_shares": {"N271": 0.45, "O267": 0.3, "O229": 0.09}}], "included_correction_for_periodic_images_eV": 2.21}, {"charge": "+4", "net_spin_moment_mu_B": 1, "atoms": [{"atom": "N271", "bonds_angstrom": {"O267": 1.285, "O229": 1.356, "Al192": 1.918}, "bond_angles_degrees": [100.9, 113.6, 140.5], "iao_charge": 0.16}, {"atom": "Ga2", "bonds_angstrom": {"O141": 1.861, "O214": 1.883, "O149": 1.93, "O199": 2.01, "O138": 2.049}, "iao_charge": 1.16, "iao_charge_in_the_clean_stack": 1.13}, {"atom": "O267", "bonds_angstrom": {"N271": 1.285, "Ga3": 1.961}, "bond_angles_degrees": [116.1], "iao_charge": -0.38, "iao_charge_in_the_clean_stack": -0.85}, {"atom": "Ga3", "bonds_angstrom": {"O149": 1.816, "O135": 1.847, "O146": 1.858, "O267": 1.961}, "bond_angles_degrees": [85.8, 107.5, 107.8, 114.2, 116.6, 120.5], "iao_charge": 1.14, "iao_charge_in_the_clean_stack": 1.12}, {"atom": "O216", "bonds_angstrom": {"Al157": 1.772, "Al178": 1.86, "Al188": 1.873}, "bond_angles_degrees": [103.9, 111.4, 130.4], "iao_charge": -0.87, "iao_charge_in_the_clean_stack": -0.84}, {"atom": "Ga4", "bonds_angstrom": {"O134": 1.816, "O141": 1.856, "O142": 1.86, "O235": 1.98}, "bond_angles_degrees": [88.9, 99.6, 103.4, 109.2, 112.2, 141.0], "iao_charge": 1.19, "iao_charge_in_the_clean_stack": 1.16}, {"atom": "O199", "bonds_angstrom": {"Al156": 1.773, "Al158": 1.9, "Ga2": 2.01}, "bond_angles_degrees": [94.5, 113.1, 141.2], "iao_charge": -0.85, "iao_charge_in_the_clean_stack": -0.82}, {"atom": "Ga6", "bonds_angstrom": {"O95": 1.841, "O117": 1.88, "O118": 1.895, "O128": 1.902}, "bond_angles_degrees": [91.0, 91.9, 100.6, 105.8, 114.1, 152.3], "iao_charge": 1.14, "iao_charge_in_the_clean_stack": 1.11}], "new_bonds_angstrom": {"Ga3–O267": 1.96, "O139–Al185": 1.77, "Al164–O262": 1.87, "Al175–O211": 2.04, "Al187–O212": 2.13, "Al187–O230": 1.86, "Al192–N271": 1.92, "O229–N271": 1.36, "O267–N271": 1.29}, "broken_bonds_angstrom": {"Ga2–O267": 3.26, "Ga3–O216": 2.51, "Ga4–O199": 2.74, "Ga6–O139": 3.01, "O135–Al185": 2.88, "Al162–O230": 2.67, "Al187–O267": 3.25, "Al191–O263": 2.31, "Al192–O229": 2.55, "Al192–O267": 3.02, "Al196–O262": 3.21}, "largest_move_of_a_host_atom_angstrom": {"within 5 Å": 1.61, "beyond": 0.97}, "hirshfeld_spins": {"N271": 0.55, "O267": 0.2, "O229": 0.11}, "hyperfine_couplings_MHz": [{"atom": "Ga3", "isotope": "Ga-69", "isotropic": 175.3, "principal_values": [161.7, 162.6, 201.7]}, {"atom": "N271", "isotope": "N-14", "isotropic": 51.6, "principal_values": [11.8, 12.9, 129.9]}, {"atom": "O267", "isotope": "O-17", "isotropic": -49.6, "principal_values": [-119.7, -16.1, -13.1]}, {"atom": "O229", "isotope": "O-17", "isotropic": -9.0, "principal_values": [-45.5, 7.6, 10.8]}], "localised_orbitals": [{"eV": 0.03, "spin": "up", "filling": 1.0, "share_on_the_near_atoms": 0.75, "largest_shares": {"N271": 0.34, "O267": 0.2, "O229": 0.11, "O248": 0.07}}, {"eV": 3.52, "spin": "down", "filling": 0.0, "share_on_the_near_atoms": 0.91, "largest_shares": {"N271": 0.5, "O267": 0.17, "O229": 0.09}}], "included_correction_for_periodic_images_eV": 1.51}, {"charge": "+3", "net_spin_moment_mu_B": 0, "atoms": [{"atom": "N271", "bonds_angstrom": {"O267": 1.42, "O229": 1.476, "Al187": 1.935, "Al192": 2.068}, "bond_angles_degrees": [63.4, 102.4, 103.7, 114.6, 125.3, 130.8], "iao_charge": -0.18}, {"atom": "Ga2", "bonds_angstrom": {"O141": 1.844, "O214": 1.885, "O149": 1.905, "O138": 1.95, "O199": 2.236}, "iao_charge": 1.15, "iao_charge_in_the_clean_stack": 1.13}, {"atom": "O267", "bonds_angstrom": {"N271": 1.42, "Ga3": 1.929, "Al185": 2.019}, "bond_angles_degrees": [94.0, 105.1, 108.3], "iao_charge": -0.47, "iao_charge_in_the_clean_stack": -0.85}, {"atom": "Ga3", "bonds_angstrom": {"O149": 1.807, "O146": 1.836, "O135": 1.858, "O267": 1.929}, "bond_angles_degrees": [80.3, 103.9, 110.1, 116.7, 120.2, 120.7], "iao_charge": 1.16, "iao_charge_in_the_clean_stack": 1.12}, {"atom": "O216", "bonds_angstrom": {"Al157": 1.772, "Al178": 1.848, "Al188": 1.865}, "bond_angles_degrees": [104.3, 110.3, 134.7], "iao_charge": -0.88, "iao_charge_in_the_clean_stack": -0.84}, {"atom": "Ga6", "bonds_angstrom": {"O95": 1.841, "O117": 1.885, "O118": 1.915, "O128": 1.928, "O133": 2.285}, "iao_charge": 1.14, "iao_charge_in_the_clean_stack": 1.11}, {"atom": "O139", "bonds_angstrom": {"Al185": 1.822, "Ga1": 1.852, "Ga7": 2.039}, "bond_angles_degrees": [87.6, 121.2, 138.3], "iao_charge": -0.81, "iao_charge_in_the_clean_stack": -0.77}, {"atom": "O135", "bonds_angstrom": {"Ga3": 1.858, "Ga8": 1.909, "Ga7": 1.973}, "bond_angles_degrees": [99.8, 115.9, 126.2], "iao_charge": -0.77, "iao_charge_in_the_clean_stack": -0.77}], "new_bonds_angstrom": {"Ga3–O267": 1.93, "O139–Al185": 1.82, "Al185–O267": 2.02, "Al187–N271": 1.93, "Al192–N271": 2.07, "O229–N271": 1.48, "O267–N271": 1.42}, "broken_bonds_angstrom": {"Ga2–O267": 3.78, "Ga3–O216": 2.56, "Ga6–O139": 2.89, "O135–Al185": 2.4, "Al187–O267": 2.66, "Al192–O267": 3.18}, "largest_move_of_a_host_atom_angstrom": {"within 5 Å": 1.98, "beyond": 0.25}, "included_correction_for_periodic_images_eV": 0.75}, {"charge": "+2", "net_spin_moment_mu_B": 1, "atoms": [{"atom": "N271", "bonds_angstrom": {"O213": 1.383, "Al178": 1.934, "Ga1": 2.012}, "bond_angles_degrees": [75.4, 119.6, 122.6], "iao_charge": -0.32}, {"atom": "Ga1", "bonds_angstrom": {"O139": 1.839, "O147": 1.855, "O146": 1.949, "N271": 2.012}, "bond_angles_degrees": [85.5, 102.1, 103.5, 110.0, 112.0, 138.5], "iao_charge": 1.09, "iao_charge_in_the_clean_stack": 1.13}, {"atom": "O204", "bonds_angstrom": {"Al160": 1.751, "Al188": 1.875, "Al178": 1.897}, "bond_angles_degrees": [95.3, 125.1, 132.5], "iao_charge": -0.87, "iao_charge_in_the_clean_stack": -0.83}, {"atom": "Ga8", "bonds_angstrom": {"O91": 1.865, "O116": 1.904, "O122": 1.938, "O113": 1.972, "O138": 2.078}, "iao_charge": 1.12, "iao_charge_in_the_clean_stack": 1.11}, {"atom": "O135", "bonds_angstrom": {"Al185": 1.83, "Ga3": 1.917, "Ga7": 2.015}, "bond_angles_degrees": [90.5, 124.8, 132.6], "iao_charge": -0.8, "iao_charge_in_the_clean_stack": -0.77}, {"atom": "Al174", "bonds_angstrom": {"O220": 1.767, "O248": 1.777, "O237": 1.898, "O206": 1.924, "O205": 1.937}, "iao_charge": 1.32, "iao_charge_in_the_clean_stack": 1.28}, {"atom": "O213", "bonds_angstrom": {"N271": 1.383, "Al172": 1.815, "Al178": 2.075}, "bond_angles_degrees": [64.4, 99.5, 163.8], "iao_charge": -0.45, "iao_charge_in_the_clean_stack": -0.89}], "new_bonds_angstrom": {"Ga1–N271": 2.01, "Al178–N271": 1.93, "O213–N271": 1.38}, "broken_bonds_angstrom": {"Ga1–O204": 2.58, "Ga8–O135": 2.71, "Al174–O213": 3.04}, "largest_move_of_a_host_atom_angstrom": {"within 5 Å": 0.76, "beyond": 0.25}, "hirshfeld_spins": {"N271": 0.61, "O213": 0.18}, "hyperfine_couplings_MHz": [{"atom": "N271", "isotope": "N-14", "isotropic": 34.9, "principal_values": [-3.8, -1.9, 110.5]}, {"atom": "O213", "isotope": "O-17", "isotropic": -19.7, "principal_values": [-85.2, 11.5, 14.5]}, {"atom": "Ga1", "isotope": "Ga-69", "isotropic": 41.7, "principal_values": [33.1, 34.0, 58.1]}, {"atom": "O204", "isotope": "O-17", "isotropic": -27.4, "principal_values": [-53.1, -14.8, -14.4]}], "localised_orbitals": [{"eV": -0.33, "spin": "up", "filling": 1.0, "share_on_the_near_atoms": 0.61, "largest_shares": {"N271": 0.28, "O213": 0.11, "O252": 0.06, "O204": 0.04}}, {"eV": 0.01, "spin": "up", "filling": 1.0, "share_on_the_near_atoms": 0.65, "largest_shares": {"N271": 0.3, "O213": 0.17, "O234": 0.12, "O204": 0.08}}, {"eV": 0.04, "spin": "down", "filling": 1.0, "share_on_the_near_atoms": 0.59, "largest_shares": {"N271": 0.27, "O234": 0.15, "O213": 0.14, "O248": 0.07}}, {"eV": 3.47, "spin": "down", "filling": 0.0, "share_on_the_near_atoms": 0.95, "largest_shares": {"N271": 0.56, "O213": 0.16}}], "included_correction_for_periodic_images_eV": 0.37}, {"charge": "+1", "net_spin_moment_mu_B": 0, "atoms": [{"atom": "N271", "bonds_angstrom": {"O213": 1.517, "Ga1": 1.974, "Al185": 2.009, "Ga3": 2.103}, "bond_angles_degrees": [91.4, 95.5, 107.8, 110.7, 116.3, 132.0], "iao_charge": -0.57}, {"atom": "Al174", "bonds_angstrom": {"O220": 1.761, "O248": 1.776, "O237": 1.88, "O206": 1.918, "O205": 1.941}, "iao_charge": 1.31, "iao_charge_in_the_clean_stack": 1.28}, {"atom": "O213", "bonds_angstrom": {"N271": 1.517, "Al172": 1.839, "Al178": 1.854}, "bond_angles_degrees": [89.0, 98.3, 164.9], "iao_charge": -0.55, "iao_charge_in_the_clean_stack": -0.89}], "new_bonds_angstrom": {"Ga1–N271": 1.97, "Ga3–N271": 2.1, "Al185–N271": 2.01, "O213–N271": 1.52}, "broken_bonds_angstrom": {"Al174–O213": 3.39}, "largest_move_of_a_host_atom_angstrom": {"within 5 Å": 1.2, "beyond": 0.22}, "localised_orbitals": [{"eV": 0.15, "spin": "both", "filling": 1.0, "share_on_the_near_atoms": 0.81, "largest_shares": {"N271": 0.39, "O208": 0.09, "O213": 0.07, "O146": 0.06}}, {"eV": 0.51, "spin": "both", "filling": 1.0, "share_on_the_near_atoms": 0.92, "largest_shares": {"N271": 0.39, "O213": 0.22, "O139": 0.06}}], "included_correction_for_periodic_images_eV": 0.11}, {"charge": "0", "net_spin_moment_mu_B": 1, "atoms": [{"atom": "N271", "bonds_angstrom": {"Al185": 1.968, "Ga1": 1.987, "Ga3": 2.007, "Al178": 2.086}, "bond_angles_degrees": [94.2, 96.6, 98.0, 98.8, 107.0, 150.9], "iao_charge": -0.73}], "new_bonds_angstrom": {"Ga1–N271": 1.99, "Ga3–N271": 2.01, "Al178–N271": 2.09, "Al185–N271": 1.97}, "largest_move_of_a_host_atom_angstrom": {"within 5 Å": 0.1, "beyond": 0.04}, "hirshfeld_spins": {"N271": 0.61, "O208": 0.11}, "hyperfine_couplings_MHz": [{"atom": "N271", "isotope": "N-14", "isotropic": 27.6, "principal_values": [-7.0, -6.3, 96.1]}, {"atom": "Ga1", "isotope": "Ga-69", "isotropic": -74.2, "principal_values": [-81.6, -79.8, -61.1]}, {"atom": "O146", "isotope": "O-17", "isotropic": -34.2, "principal_values": [-66.3, -18.2, -18.0]}, {"atom": "O208", "isotope": "O-17", "isotropic": -23.7, "principal_values": [-63.3, -4.0, -3.7]}], "localised_orbitals": [{"eV": 0.28, "spin": "up", "filling": 1.0, "share_on_the_near_atoms": 0.69, "largest_shares": {"N271": 0.27, "O208": 0.15, "O146": 0.07}}, {"eV": 0.48, "spin": "down", "filling": 1.0, "share_on_the_near_atoms": 0.83, "largest_shares": {"N271": 0.39, "O252": 0.06}}, {"eV": 3.27, "spin": "down", "filling": 0.0, "share_on_the_near_atoms": 0.93, "largest_shares": {"N271": 0.55, "O208": 0.1, "O146": 0.09}}], "included_correction_for_periodic_images_eV": 0.0, "near_atoms_angstrom": {"N271": [0.0, 0.0, 0.0], "Al185": [-1.51, 1.14, 0.54], "Ga1": [1.58, 0.59, 1.06], "Ga3": [-0.51, -1.6, 1.09], "Al178": [1.02, -1.11, -1.44], "O208": [-1.07, 1.9, -1.16], "O146": [1.26, -1.23, 1.85], "O135": [-1.65, -0.3, 2.01], "Al172": [0.64, 1.98, -1.74], "O204": [2.59, -0.76, -0.33], "O216": [0.82, -2.62, -0.27], "O213": [1.25, 0.46, -2.42], "O139": [0.55, 1.69, 2.21], "O252": [1.49, 2.45, -0.24], "O207": [-0.44, -1.79, -2.34], "O267": [-2.39, -1.83, -0.15], "O229": [-3.04, 0.68, -0.24]}}, {"charge": "−1", "net_spin_moment_mu_B": 0, "atoms": [{"atom": "N271", "bonds_angstrom": {"Al185": 1.899, "Ga3": 1.909, "Ga1": 1.944, "Al178": 1.987}, "bond_angles_degrees": [94.5, 97.2, 98.1, 102.4, 108.2, 145.5], "iao_charge": -1.01}], "new_bonds_angstrom": {"Ga1–N271": 1.94, "Ga3–N271": 1.91, "Al178–N271": 1.99, "Al185–N271": 1.9}, "largest_move_of_a_host_atom_angstrom": {"within 5 Å": 0.12, "beyond": 0.05}, "localised_orbitals": [{"eV": 0.73, "spin": "both", "filling": 1.0, "share_on_the_near_atoms": 0.82, "largest_shares": {"N271": 0.36, "O139": 0.08, "O135": 0.07, "O216": 0.06}}, {"eV": 1.13, "spin": "both", "filling": 1.0, "share_on_the_near_atoms": 0.89, "largest_shares": {"N271": 0.44}}, {"eV": 1.56, "spin": "both", "filling": 1.0, "share_on_the_near_atoms": 0.9, "largest_shares": {"N271": 0.48, "O208": 0.09, "O146": 0.09}}], "included_correction_for_periodic_images_eV": 0.1}], "higher_forms_with_the_passivant": {"charge +5": {"r²SCAN": [{"eV_higher": 1.38, "net_spin_moment_mu_B": 0, "new_bonds_angstrom": {"Ga3–O110": 2.19, "O138–N271": 1.39, "O139–Al185": 1.82, "Al175–O211": 2.02, "Al187–O212": 1.91, "O267–N271": 1.2}, "broken_bonds_angstrom": {"Ga2–O267": 3.32, "Ga3–O216": 3.12, "Ga6–O139": 3.07, "Ga8–O138": 3.28, "Ga9–O138": 4.24, "Ga13–O122": 2.42, "O135–Al185": 2.74, "Al187–O267": 3.36, "Al192–O267": 3.32}}]}, "charge +3": {"HSE06": [{"eV_higher": 0.6, "net_spin_moment_mu_B": 0, "new_bonds_angstrom": {"Ga3–O267": 1.91, "O139–Al185": 1.84, "Al164–O262": 1.87, "Al175–O211": 1.91, "Al185–O267": 2.03, "Al187–O230": 1.89, "Al187–N271": 2.16, "O229–N271": 1.52, "O267–N271": 1.44}, "broken_bonds_angstrom": {"Ga2–O267": 3.89, "Ga6–O139": 2.77, "Ga9–O138": 2.33, "Al162–O230": 3.05, "Al181–O211": 2.78, "Al187–O267": 2.97, "Al191–O263": 2.3, "Al192–O267": 3.29, "Al196–O262": 3.29}}], "r²SCAN": [{"eV_higher": 0.04, "net_spin_moment_mu_B": 0, "new_bonds_angstrom": {"Ga3–N271": 1.9, "O135–Al192": 2.24, "O135–N271": 1.45, "O139–Al185": 1.89, "Al185–N271": 2.14, "O267–N271": 1.46}, "broken_bonds_angstrom": {"Ga2–O267": 2.51, "Ga3–O135": 2.63, "Ga6–O139": 3.01, "Ga7–O135": 2.36}}, {"eV_higher": 0.2, "net_spin_moment_mu_B": 0, "new_bonds_angstrom": {"Ga3–N271": 1.97, "O139–Al185": 1.87, "Al178–N271": 2.1, "O267–N271": 1.27}, "broken_bonds_angstrom": {"Ga2–O267": 2.81, "Ga3–O216": 2.76, "Ga6–O139": 2.97, "Ga9–O138": 2.55, "Al192–O267": 2.81}}, {"eV_higher": 0.45, "net_spin_moment_mu_B": 0, "new_bonds_angstrom": {"Ga3–N271": 2.04, "O135–N271": 1.49, "O139–N271": 1.44, "Al185–N271": 1.88}, "broken_bonds_angstrom": {"Ga6–O139": 3.01, "Ga11–O128": 2.5, "O135–Al185": 2.71}}, {"eV_higher": 0.49, "net_spin_moment_mu_B": 0, "new_bonds_angstrom": {"Ga3–N271": 2.16, "O135–N271": 1.51, "O139–Al185": 1.91, "Al185–O252": 1.93, "Al185–N271": 1.94, "O229–N271": 1.45}, "broken_bonds_angstrom": {"Ga13–O127": 2.4, "O135–Al185": 2.85, "Al185–O229": 2.62}}, {"eV_higher": 0.51, "net_spin_moment_mu_B": 2, "new_bonds_angstrom": {"Al175–O211": 2.15, "Al178–N271": 1.96, "O213–N271": 1.28}, "broken_bonds_angstrom": {"Ga1–O204": 2.46, "Ga8–O135": 2.77, "Al174–O213": 2.92, "Al178–O213": 2.62}}, {"eV_higher": 0.59, "net_spin_moment_mu_B": 0, "new_bonds_angstrom": {"Ga3–O267": 1.92, "O139–Al185": 1.85, "Al164–O262": 1.88, "Al175–O211": 1.93, "Al185–O267": 2.04, "Al187–O230": 1.9, "Al187–N271": 2.18, "O229–N271": 1.57, "O267–N271": 1.46}, "broken_bonds_angstrom": {"Ga2–O267": 3.91, "Ga6–O139": 2.74, "Ga9–O138": 2.3, "Al162–O230": 3.03, "Al181–O211": 2.72, "Al187–O267": 3.0, "Al192–O267": 3.31, "Al196–O262": 3.29}}, {"eV_higher": 1.05, "net_spin_moment_mu_B": 0, "new_bonds_angstrom": {"Al185–N271": 1.91, "O208–N271": 1.27}, "broken_bonds_angstrom": {"Ga2–O267": 2.4, "Al151–O208": 2.64, "Al185–O208": 2.56}}]}, "charge +2": {"HSE06": [{"eV_higher": 0.04, "net_spin_moment_mu_B": 1, "new_bonds_angstrom": {"Al185–N271": 1.87, "O208–N271": 1.39}, "broken_bonds_angstrom": {"Al185–O208": 2.54}}], "r²SCAN": [{"eV_higher": 0.03, "net_spin_moment_mu_B": 1, "new_bonds_angstrom": {"Ga1–N271": 2.02, "Al178–N271": 1.94, "O213–N271": 1.42}, "broken_bonds_angstrom": {"Ga1–O204": 2.54, "Ga8–O135": 2.69, "Al174–O213": 3.01}}, {"eV_higher": 0.17, "net_spin_moment_mu_B": 1, "new_bonds_angstrom": {"Ga1–N271": 2.27, "Ga3–N271": 2.23, "Al185–N271": 2.05, "O213–N271": 1.39}, "broken_bonds_angstrom": {"Al174–O213": 3.45}}, {"eV_higher": 0.57, "net_spin_moment_mu_B": 1, "new_bonds_angstrom": {"Ga1–O252": 1.9, "Ga1–N271": 1.87, "Ga3–O267": 1.88, "Ga3–N271": 1.88, "O146–N271": 1.34}, "broken_bonds_angstrom": {"Ga1–O146": 2.53, "Ga1–O204": 2.76, "Ga3–O146": 2.45, "Ga3–O216": 2.47}}]}, "charge +1": {"HSE06": [{"eV_higher": 0.21, "net_spin_moment_mu_B": 0, "new_bonds_angstrom": {"Ga1–N271": 2.08, "Ga3–N271": 2.32, "Al178–N271": 2.17, "Al185–N271": 1.96, "O208–N271": 1.58}}], "r²SCAN": [{"eV_higher": 0.09, "net_spin_moment_mu_B": 0, "new_bonds_angstrom": {"Ga1–N271": 2.08, "Ga3–N271": 2.31, "Al178–N271": 2.17, "Al185–N271": 1.96, "O208–N271": 1.65}}, {"eV_higher": 0.23, "net_spin_moment_mu_B": 0, "new_bonds_angstrom": {"Ga1–N271": 2.03, "Ga3–N271": 1.94, "O135–N271": 1.64, "Al185–N271": 1.86}, "broken_bonds_angstrom": {"Ga8–O135": 2.62}}, {"eV_higher": 0.29, "net_spin_moment_mu_B": 2, "new_bonds_angstrom": {"Ga1–N271": 2.0, "Ga3–N271": 2.01, "Al178–N271": 2.04, "Al185–N271": 1.98}}]}}, "run_times": ["r²SCAN relaxation in our DFT code, 19 runs (269 to 270 atoms): 60 to 1,136 s each on 16 vCPUs (AMD EPYC, AMD EPYC 9755, Intel Xeon).", "search of the defect's forms with the learned potential PET-MAD, 4 runs (269 to 270 atoms): 168 to 318 s each on 16 vCPUs (AMD EPYC).", "r²SCAN single point with a search for lower states in our DFT code, 4 runs (269 to 270 atoms): 108 to 585 s each on 16 vCPUs (AMD EPYC, AMD EPYC 9755, Intel Xeon).", "r²SCAN rough single points on the proposed forms in our DFT code, 4 runs (269 to 270 atoms): 112 to 233 s each on 16 vCPUs (AMD EPYC, Intel Xeon 6975P-C, Intel Xeon Platinum 8488C).", "relaxations with a learned potential, and not DFT, 17 runs (269 to 270 atoms): 6 to 19 s each on one shared H100.", "HSE06 relaxation in our DFT code, 6 runs (269 to 270 atoms): 278 to 835 s each on 16 vCPUs (AMD EPYC, Intel Xeon).", "HSE06 single point with a search for lower states in our DFT code (270 atoms): 558 s on 32 vCPUs (AMD EPYC).", "HSE06 single point with a search for lower states in our DFT code, 10 runs (269 to 270 atoms): 35 to 48 s each on one H100.", "r²SCAN relaxation in our DFT code, 45 runs (270 atoms): 10 to 38 s each on one H100.", "r²SCAN single point with a search for lower states in our DFT code, 11 runs (270 atoms): 12 to 18 s each on one H100.", "HSE06 relaxation in our DFT code, 10 runs (270 atoms): 15 to 31 s each on one H100.", "HISS single point with a search for lower states in our DFT code, 10 runs (269 to 270 atoms): 49 to 97 s each on one H100.", "HISS single point with a search for lower states in our DFT code (270 atoms): 734 s on 32 vCPUs (AMD EPYC).", "TASK single point with a search for lower states in our DFT code, 10 runs (269 to 270 atoms): 12 to 16 s each on one H100.", "TASK single point with a search for lower states in our DFT code (270 atoms): 107 s on 16 vCPUs (AMD EPYC)."]}